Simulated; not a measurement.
{"formula": "MgTi2CoIr2Ga2", "space_group": "P-4m2", "property": "plasma frequency and Fermi velocity", "method": {"name": "r²SCAN", "program": "The DFT code and BoltzTraP2 26.3.1", "known_error": "In our tests on 28 metals, its plasma frequencies missed the measured ones by 13% in the median and were mostly too high, most of all in the magnets Fe and FeSn, at 1.7 and 2.6 times the measured."}, "notes": ["BoltzTraP2 interpolated the bands from 100 irreducible k-points. The sums over the Fermi surface are at 300 K, without spin–orbit coupling. The plasma frequency is Drude's, unscreened. All electrons are taken to have one mean free path λ, which isn't calculated. Correlations that make electrons heavier are left out.", "These are the figures of the magnetic order that is given, and can change much with that order.", "The remaining notes are on the crystal's structure and ground state.", "r²SCAN puts the magnetic metals Cr, Fe and Co too low in energy beside many of their compounds, so one that has been made can seem unstable, most of all where that element is among its competing phases.", "r²SCAN can give a metal moments that are too large, or that the real one lacks, and can choose the wrong order."], "values": {"plasma_frequency_eV": 2.37, "rms_fermi_velocity_1e5_m_per_s": 2.57, "resistivity_times_mean_free_path_1e-16_ohm_m2": 24.2, "lowest_plasma_frequency_eV": 2.3, "highest_plasma_frequency_eV": 2.4, "resistivity_times_mean_free_path_along_best_axis_1e-16_ohm_m2": 23.2, "resistivity_times_mean_free_path_along_worst_axis_1e-16_ohm_m2": 26.4}, "structure": {"cell": {"a": 4.303, "c": 6.181}, "sites": [["Mg", "1a", 0, 0, 0], ["Ti", "2g", 0, 0.5, 0.2644], ["Co", "1c", 0.5, 0.5, 0.5], ["Ir", "1b", 0.5, 0.5, 0], ["Ir", "1d", 0, 0, 0.5], ["Ga", "2g", 0, 0.5, 0.7406]], "relaxed_in": "r²SCAN", "starting_structure": "a calculated one from the Open Quantum Materials Database"}, "ground_state": {"method": "r²SCAN", "program": "dft", "energy_above_hull_meV_per_atom": 57, "magnetic_order": "antiferromagnetic"}, "notes_on_the_results": {"notes": ["The plasma frequency is 2.40 eV in the ab plane and 2.30 along c, with a root mean square of 2.37. On their own k-mesh, these sums have 0.46 states per eV and atom at the Fermi level.", "The resistivity times λ is 23.2 × 10⁻¹⁶ Ω m² in the ab plane and 26.4 along c, with a harmonic mean of 24.2."]}, "run_times": {"this_property": ["r²SCAN single point with band energies, 3 runs (16 atoms, 392 k-points, spin-polarised): from 37 s (bands at 45 k-points) to 1.8 min (bands at 320 k-points) on 16 vCPUs (AMD EPYC), summing to 3.1 min.", "BoltzTraP2, band interpolation and Boltzmann transport, 2 runs (16 atoms, 12 bands): 4 s (45 irreducible k-points) and 5 s (100 irreducible k-points) on 4 vCPUs (Intel Xeon).", "Together these used 50 vCPU-minutes."]}}